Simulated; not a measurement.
{"formula": "BiOI", "space_group": "P4/nmm", "property": "a first look at the phonon spectrum and its stability", "method": {"name": "harmonic phonons in a learned potential, starting from the crystal as relaxed in r²SCAN+rVV10", "program": "the learned potential PET-MAD", "settings": {"potential": "PET-MAD"}, "run_in": "PET-MAD", "by_quantity": ["standard entropy: PET-MAD, harmonic, on a structure that the potential relaxed and DFT didn't, at 298 K", "heat capacity: PET-MAD, harmonic, at constant volume, on a structure that the potential relaxed and DFT didn't, at 298 K", "highest phonon at Γ without LO–TO splitting: PET-MAD, harmonic, on a structure that the potential relaxed and DFT didn't"], "in_general": "The potential, and not DFT, relaxes the crystal. Force constants come from moving each atom in a supercell. A potential has no electric fields or spins, so the LO–TO splitting is missing. In PET-MAD, 14 of 217 non-magnetic crystals known at room temperature have imaginary modes, and nine in ten of the stable ones' entropies lie within 8% of measured ones (CRC Handbook; Robie and Hemingway, 1995). The potential gives the forces, and no DFT is run. Our own scripts relax the crystal, and find the force constants and frequencies at the calculated wavevectors. phonopy interpolates, and the scripts sum over its modes.", "caveats": ["The potential has no electric fields, so a polar insulator's LO–TO splitting is missing, and the top of its spectrum may be too low. PET-MAD learned no dispersion forces, so the low modes that move whole layers, chains or molecules are unsure."]}, "notes": ["Harmonic phonons in the learned potential PET-MAD, which learned r²SCAN, from moving each atom in a supercell at least 16 Å across. The potential itself relaxed the crystal, to 25.65 Å³ per atom, and every value here is for that structure, which DFT didn't relax. The potential has no electric fields, so a polar insulator's LO–TO splitting is missing, and the top of its spectrum may be too low. PET-MAD learned no dispersion forces, so the low modes that move whole layers, chains or molecules are unsure.", "Dispersion: every mode's frequency in cm⁻¹ along three lines from Γ, in the reciprocal axes of the conventional cell, up to the wave that doubles the primitive cell. A point with * is interpolated."], "structure": {"origin_choice": 2, "cell": {"a": 3.99, "c": 9.239}, "sites": [["Bi", "2c", 0.25, 0.25, 0.1319], ["O", "2a", 0.75, 0.25, 0], ["I", "2c", 0.25, 0.25, 0.6689]], "relaxed_in": "r²SCAN+rVV10", "starting_structure": "a measured one from the Crystallography Open Database"}, "values": {"has_no_imaginary_phonon_by_a_learned_potential": true, "lowest_optical_phonon_at_Γ_(negative_if_imaginary)_by_a_learned_potential_in_cm⁻¹": 40, "highest_phonon_at_Γ_without_the_LO_shift_by_a_learned_potential_in_cm⁻¹": 433, "lowest_phonon_among_the_waves_that_double_the_cell_(negative_if_imaginary)_by_a_learned_potential_in_cm⁻¹": 13, "most_imaginary_phonon_(negative_or_0_if_there_is_none)_by_a_learned_potential_in_cm⁻¹": 0, "top_of_the_phonon_spectrum_by_a_learned_potential_in_cm⁻¹": 478, "mean_phonon_frequency_by_a_learned_potential_in_cm⁻¹": 166, "ratio_of_the_lowest_phonon_gap's_upper_edge_to_its_lower_(1_if_there_is_no_gap)_by_a_learned_potential": 1.39, "zero-point_energy_by_a_learned_potential_in_meV_per_atom": 30.9, "vibrational_entropy_at_298_K_by_a_learned_potential_in_J/(K·mol_of_atoms)": 39.3, "harmonic_heat_capacity_at_298_K_by_a_learned_potential_in_J/(K·mol_of_atoms)": 23.0}, "notes_on_the_results": {"notes": ["Stability: no mode is imaginary at the wavevectors that were calculated, and the interpolation finds none between them, though it can miss a weak instability to a uniform strain.", "At Γ the optical modes are at 40 (×2), 51 (×2), 63 (×2), 86, 99, 152, 238 (×2), 353, 392 (×2) and 433 cm⁻¹. The whole spectrum's top is 478 cm⁻¹.", "On the zone's boundary, where a wave doubles the cell, the lowest mode at each point is 13 cm⁻¹ at Z, 52 cm⁻¹ at R, 52 cm⁻¹ at X, 58 cm⁻¹ at M and 58 cm⁻¹ at A. The softest has 74% of its kinetic energy on Bi and 22% on I, and moves the atoms mostly perpendicular to c. Bi moves furthest.", "Branches, with each element's share of their kinetic energy: 12 from 0 to 152 cm⁻¹ (50% I, 49% Bi); 6 from 211 to 478 cm⁻¹ (98% O). The gap between them is 59 cm⁻¹ wide, and the frequency of its upper edge is 1.39 times that of its lower edge.", "The mean frequency is 166 cm⁻¹. By element it is 86 for Bi, 337 for O and 75 for I. At 298 K the root-mean-square displacement along one axis, averaged over all directions, is 0.107 Å for Bi, 0.100 Å for O and 0.119 Å for I.", "The zero-point energy is 30.9 meV per atom, and the vibrational free energy, with it, is −38 meV per atom at 298 K, −190 at 600 K and −450 at 1000 K. At 298 K the entropy is 39.3 and the heat capacity at constant volume 23.0 J/(K·mol of atoms), which is 92% of 3R. These leave out anharmonicity, thermal expansion and any part of the electrons or spins.", "Along (ζ, 0, 0), ζ = 0: 0 (×3), 40 (×2), 51 (×2), 63 (×2), 86, 99, 152, 238 (×2), 353, 392 (×2), 433; ζ = 1/8*: 14, 22, 35, 41, 52, 60, 62, 70, 74, 92, 102, 147, 248, 293, 350, 387, 389, 425; ζ = 1/4: 31, 39, 45, 55, 59, 60, 72, 77, 78, 105, 116, 135, 274, 341, 360, 372, 379, 411; ζ = 3/8*: 43, 47, 52, 56, 58, 67, 76, 81, 84, 98, 129, 135, 306, 332, 335, 362, 385, 390; ζ = 1/2: 52 (×2), 57 (×2), 61 (×2), 79 (×2), 88 (×2), 138 (×2), 328 (×2), 337 (×2), 374 (×2).", "Along (ζ, ζ, 0), ζ = 0: as above; ζ = 1/8*: 19, 28, 48, 58, 60, 62, 66, 70, 82, 96, 100, 143, 253, 322, 345, 380, 381, 423; ζ = 1/4: 43, 44, 64, 67, 71, 73, 74, 74, 97, 99, 108, 141, 222, 331, 333, 340, 395, 423; ζ = 3/8*: 43, 62, 75, 76, 78, 78, 81, 86, 88, 92, 135, 146, 218, 284, 297, 302, 424, 432; ζ = 1/2: 58 (×2), 80 (×2), 83 (×2), 86 (×2), 90 (×2), 147 (×2), 241 (×2), 279 (×2), 437 (×2).", "Along (0, 0, ζ), ζ = 0: as above; ζ = 1/8*: 5 (×2), 8, 41 (×2), 50 (×2), 63 (×2), 84, 102, 151, 238 (×2), 353, 392 (×2), 440; ζ = 1/4*: 9 (×2), 14, 42 (×2), 49 (×2), 63 (×2), 82, 108, 149, 239 (×2), 353, 392 (×2), 457; ζ = 3/8*: 12 (×2), 19, 43 (×2), 48 (×2), 62 (×2), 80, 112, 149, 239 (×2), 353, 392 (×2), 472; ζ = 1/2: 13 (×2), 21, 44 (×2), 47 (×2), 62 (×2), 80, 113, 149, 239 (×2), 353, 392 (×2), 478."]}, "run_times": {"this_calculation": ["The learned potential PET-MAD, relaxation, and finite-displacement phonons in a supercell (192 atoms, 36 displacements): 39 s on 4 vCPUs (Intel Xeon).", "phonopy, phonon spectrum and thermal properties from given force constants (6 atoms): 3 s on 4 vCPUs (Intel Xeon).", "phonopy, phonon dispersion from given force constants (6 atoms): 2 s on 4 vCPUs (Intel Xeon).", "Together these used 2.9 vCPU-minutes."]}}